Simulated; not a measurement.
{"formula": "SrCaMnTiO6", "space_group": "P2_1", "property": "band gap", "method": {"name": "HSE06, without phonons or spin–orbit coupling", "program": "dft", "known_error": "In our tests on 44 magnetic insulators of 3d metals, HSE06 missed the measured gap, mostly an edge of absorption, by 0.7 eV on average, and was usually too wide."}, "notes": ["Whether the gap is direct is judged in the zone of the magnetic cell, which is twice as large as the crystal's primitive cell and folds its bands.", "Excitations within a partly filled d shell can absorb light far below this gap.", "The remaining notes are on the crystal's structure and ground state.", "r²SCAN+U can choose the wrong magnetic order, or give one to a crystal that really has none."], "values": {"band_gap_eV": 2.91, "gap_type": "direct", "least_direct_gap_eV": 2.91, "sizes_of_the_largest_moments_within_atomic_spheres_μB": {"Mn": 2.56}}, "structure": {"cell": {"a": 5.402, "b": 5.393, "c": 7.624, "beta": 90.04}, "sites": [["Sr", "2a", 0.2471, 0, 0.0005], ["Ca", "2a", 0.2523, 0.9666, 0.4998], ["Mn", "2a", 0.2484, 0.4877, 0.2539], ["Ti", "2a", 0.2484, 0.4871, 0.745], ["O", "2a", 0.0177, 0.7631, 0.7679], ["O", "2a", 0.0239, 0.7562, 0.2323], ["O", "2a", 0.1925, 0.4976, 0.4963], ["O", "2a", 0.2898, 0.4872, 0.0034], ["O", "2a", 0.474, 0.2203, 0.2827], ["O", "2a", 0.4827, 0.2139, 0.7172]], "relaxed_in": "r²SCAN+U (U = 1.7 eV on Mn and 1.4 eV on Ti)", "starting_structure": "a calculated one from the Materials Project"}, "ground_state": {"method": "r²SCAN+U", "program": "dft", "energy_above_hull_meV_per_atom": 12, "band_gap_eV": 1.87, "magnetic_order": "antiferromagnetic"}, "run_times": {"this_property": ["HSE06 single point (40 atoms, 16 k-points, spin-polarised): 1.8 min on 16 vCPUs (AMD EPYC)."]}}